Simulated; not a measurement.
{"material": "amorphous SiO₂/largely crystalline HfO₂ with an oxide layer of 50% Dy and 50% Zr, at 10.9×10¹⁴ cations/cm²", "family": "thinner and thicker dipole layers between amorphous silica and largely crystalline hafnia", "design": {"dopant": "Dy", "codopant": "Zr", "share": 50, "cations": 12}, "added_cations_1e14_per_cm2": {"Dy": 5.44, "Zr": 5.44}, "method": "Learned potentials made this structure. NEP89 quenched the two films, and PET-MAD relaxed them, and then, with every mass set to 25 u, melted the middle of the stack at 5000 K, held it at 3200 K for 4.5 ps, cooled it to 1400 K in 9 ps and then to 100 K, and relaxed it. r²SCAN in our DFT code at 500 eV (PAW, Γ point, dipole correction) then relaxed it for up to 12 steps, towards 0.12 eV/Å. Atoms tagged 0 stayed where the potentials put them, and those tagged 2 moved as one body. The undoped stacks' and crystalline oxides' values were calculated beforehand in our DFT code, with the same PAW files. A threshold shift is the vacuum step of a blank, which is the same stack with a layer of HfO₂, less this stack's. The learned potential is poor for open 4f shells, so it melted Y in place of Dy, and only the DFT relaxation tells the two apart. There Dy is trivalent, with its 4f electrons held in the core, so their levels are left out of the gap. The blank's layer has as many cations as this one. What HSE06 adds to the blank is taken from a blank with eight. No cell was tested for whether bonds still join the silica to the hafnia.", "check_against_measurements": "At this dose the method failed its check. With La, Al and Y, mean shifts from the blank were 0.37 V off, where predicting no shift gives 0.29, though the three came out in the measured order. From the stack with no layer, which wasn't the check's zero, they were 0.20 V off. The measured values were interpolated or scaled from other doses, and the other elements and quantities are unchecked at this one. Measured with Dy alone, in other stacks: about −0.25 V from a 1 nm cap, of which an unknown share reached the interface (Van Elshocht et al., Journal of Vacuum Science and Technology B 27, 209, 2009). No measured shift was compared for Zr.", "limits": "There is no silicon channel, gate metal or fixed charge, and the layer was put at the interface by hand. The potentials have no explicit long-range electrostatics. PET-MAD's energies favour large dipoles more than r²SCAN's do, so it probably exaggerates differences between layers. The slab's free faces can set its gap. The melt's height is fixed by an assumed volume for each oxide, which the added thickness mostly repeats.", "note": "This is one small glass. Its step scatters from glass to glass by 0.6 to 1.2 V, depending on the layer, so only the mean of many is a prediction. A state's shares are as our DFT code divides it among the atoms, and another division would give other shares.", "caution": "Some of these results are doubtful; see the notes after them.", "zero_of_the_shifts": "The blank only adds HfO₂ to HfO₂, which should shift nothing, yet its vacuum step lies 0.41 ± 0.05 V from that of the stack with no layer, for an unknown cause. So the zero of these shifts is unsure by about that much, and those from the blank were mostly more negative than the measured ones. This layer's mean shift is negative from the blank and positive from the stack with no layer, so the calculation doesn't show which way it moves a threshold.", "threshold_shift_of_all_cells_V": {"mean": -0.297, "standard_error": 0.068, "cells": 128, "mean_from_the_stack_with_no_layer": 0.113}, "r2SCAN": {"vacuum_step_hafnia_less_silica_eV": -1.455, "slab_gap_eV": 4.291, "highest_filled_state_shares": {"Si": 0.01, "O": 0.95, "Hf": 0.0, "Dy": 0.01, "Zr": 0.03}, "lowest_empty_state_shares": {"Si": 0.01, "O": 0.3, "Hf": 0.01, "Dy": 0.02, "Zr": 0.66}, "threshold_shift_V": -0.397, "largest_force_left_eV_per_angstrom": 0.349, "dopants": {"Dy": {"effective_coordination_number": 5.71, "oxygen_bond_angstrom": 2.274, "share_of_its_oxygens_on_Si": 0.37, "share_of_its_oxygens_on_Hf": 0.41}, "Zr": {"effective_coordination_number": 5.1, "oxygen_bond_angstrom": 2.068, "share_of_its_oxygens_on_Si": 0.35, "share_of_its_oxygens_on_Hf": 0.3}}, "Si_O_Si_bridges": 41, "oxygens_on_one_Si": 14, "O_O_bonds": 0}, "structure_from_the_learned_potentials": {"cell_angstrom": [10.5, 10.5, 30.0], "elements": "Si O O O O O O Si O Si O O Si O Si Si O O O O O O O Si O Si Si Si O Si O O Si O Si O O O Si Si O O O O O O Si Si O O O O O O Si Si O O O O O Si Si O O O O Si O Si O Si Hf O O Hf O O Hf Hf Hf O O Hf O O Hf O O O O O O Hf Hf O O Hf O O O O O O O O Hf O O Hf O O Hf Hf O O Hf O O O O O O Hf O Hf O O O Hf O O O Hf Hf Hf Hf O O O O O Hf Hf Dy O O Dy O O Dy O O Zr O O O O O O O O O O Zr O Dy O Zr O O Zr Dy Zr O Zr Dy", "tags": "111010101010111010011001010101100011111010010110000111001101001101000001211112221112221121212212111211121112221221221211222121111212212121212222111111111111111111111111111111111", "positions_angstrom": [[7.102, 4.336, 15.198], [3.735, 6.624, 9.788], [7.235, 4.288, 16.839], [4.388, 4.452, 5.937], [1.348, 6.107, 10.948], [7.135, 4.186, 5.87], [2.505, 3.534, 11.149], [8.097, 5.47, 6.245], [7.276, 2.39, 12.042], [2.338, 1.19, 5.681], [6.461, 1.522, 9.656], [5.652, 2.505, 7.314], [5.251, 7.193, 9.48], [6.696, 6.424, 9.822], [8.884, 7.4, 12.551], [0.326, 8.301, 8.306], [7.236, 7.599, 12.371], [5.387, 7.601, 7.914], [7.51, 8.94, 6.848], [7.505, 9.411, 10.407], [2.759, 8.12, 11.847], [2.685, 3.723, 7.649], [7.8, 0.941, 7.438], [1.041, 2.875, 10.807], [9.202, 10.196, 5.292], [6.681, 2.834, 10.61], [0.176, 9.542, 5.624], [0.224, 5.341, 11.846], [9.549, 5.746, 5.544], [3.821, 2.591, 10.892], [9.563, 8.738, 11.947], [5.148, 8.707, 5.653], [6.307, 1.23, 8.086], [0.181, 9.492, 7.238], [2.377, 7.287, 10.476], [5.186, 3.463, 10.799], [9.655, 8.739, 9.335], [2.288, 7.178, 14.287], [7.315, 5.171, 8.976], [5.132, 10.328, 5.909], [8.507, 3.948, 14.473], [1.743, 5.409, 5.709], [5.978, 4.854, 8.151], [10.319, 3.871, 11.179], [0.517, 6.892, 7.516], [3.457, 1.899, 9.442], [2.597, 8.518, 13.432], [0.481, 6.482, 5.942], [0.49, 7.967, 5.156], [2.345, 2.781, 5.224], [3.814, 0.568, 5.364], [1.614, 9.754, 13.658], [1.643, 8.218, 9.338], [0.85, 1.646, 11.804], [2.765, 4.144, 6.079], [6.256, 7.944, 6.584], [7.668, 3.928, 9.943], [6.074, 9.761, 12.747], [8.501, 5.274, 7.821], [5.255, 8.367, 10.611], [6.557, 0.323, 5.246], [7.849, 10.387, 6.177], [6.494, 8.86, 11.502], [9.27, 0.61, 11.019], [1.267, 0.123, 5.052], [0.92, 2.531, 9.243], [5.297, 0.058, 7.535], [2.272, 2.344, 8.394], [1.971, 1.234, 7.265], [5.749, 4.013, 6.76], [7.004, 6.656, 5.965], [9.099, 9.564, 10.619], [9.964, 2.193, 24.513], [1.865, 0.421, 21.217], [4.644, 0.705, 20.535], [0.608, 5.598, 20.851], [2.743, 0.276, 17.332], [3.566, 3.942, 24.94], [2.123, 7.441, 23.418], [4.714, 5.69, 24.506], [3.156, 3.995, 19.412], [10.158, 3.122, 16.877], [4.438, 5.776, 19.037], [9.962, 5.692, 24.522], [5.964, 5.691, 22.921], [6.006, 0.44, 24.887], [0.562, 2.173, 20.786], [9.968, 4.049, 20.309], [8.814, 7.444, 24.948], [5.186, 8.116, 16.448], [8.817, 0.449, 24.948], [9.862, 7.204, 20.692], [8.815, 3.941, 24.943], [4.712, 9.188, 24.512], [0.416, 9.168, 20.834], [0.713, 9.186, 22.936], [7.086, 0.419, 21.293], [4.033, 3.268, 15.971], [9.971, 1.741, 19.128], [0.757, 3.944, 24.886], [9.574, 9.262, 19.26], [1.856, 5.598, 19.255], [7.055, 4.013, 21.355], [3.241, 9.189, 23.124], [7.104, 7.494, 21.253], [1.75, 9.173, 19.356], [3.071, 7.451, 19.419], [8.493, 2.194, 23.124], [0.757, 0.442, 24.886], [7.379, 7.443, 23.415], [8.636, 7.046, 17.579], [3.565, 7.44, 24.939], [9.964, 9.192, 24.523], [5.809, 5.7, 20.771], [8.492, 9.195, 23.137], [3.238, 5.691, 23.123], [8.396, 0.422, 19.614], [0.72, 2.192, 22.931], [4.596, 7.446, 20.922], [9.816, 0.438, 21.17], [0.712, 5.695, 22.934], [3.244, 2.19, 23.13], [6.006, 3.947, 24.887], [5.992, 2.288, 20.869], [3.566, 0.439, 24.943], [5.653, 9.223, 20.739], [7.232, 2.167, 19.339], [2.03, 2.183, 19.298], [1.896, 3.901, 21.283], [7.38, 0.444, 23.42], [1.869, 7.421, 21.232], [8.491, 5.694, 23.133], [6.005, 7.437, 24.882], [8.295, 7.604, 19.475], [7.377, 3.944, 23.414], [3.004, 0.279, 19.398], [4.712, 2.191, 24.519], [10.07, 9.68, 16.1], [5.966, 2.197, 22.936], [8.48, 0.824, 17.466], [0.756, 7.443, 24.896], [5.967, 9.187, 22.929], [2.128, 3.94, 23.414], [2.129, 0.44, 23.416], [0.331, 1.077, 17.238], [4.622, 3.829, 20.722], [4.09, 3.055, 17.893], [5.967, 6.158, 17.288], [2.164, 3.882, 15.521], [5.871, 3.272, 14.831], [5.777, 1.294, 13.608], [5.97, 0.115, 15.629], [7.125, 5.83, 19.25], [0.013, 4.042, 15.088], [3.808, 1.436, 14.992], [2.645, 7.458, 17.368], [9.32, 6.13, 11.669], [4.29, 9.152, 19.102], [4.244, 5.286, 16.15], [3.974, 1.597, 12.161], [0.622, 4.954, 13.336], [0.327, 5.936, 16.068], [0.148, 2.108, 14.243], [6.615, 5.883, 14.964], [9.268, 1.828, 12.622], [9.325, 7.181, 14.055], [8.65, 3.603, 18.46], [8.161, 0.882, 13.986], [9.628, 7.694, 15.964], [7.036, 9.237, 19.271], [3.988, 9.037, 14.227], [8.055, 10.464, 15.781], [2.118, 1.279, 13.54], [2.385, 6.148, 15.952], [7.759, 8.534, 15.555], [4.174, 9.809, 16.171], [6.059, 7.935, 14.393]]}, "structure_after_r2SCAN": {"cell_angstrom": [10.5, 10.5, 30.0], "elements": "Si O O O O O O Si O Si O O Si O Si Si O O O O O O O Si O Si Si Si O Si O O Si O Si O O O Si Si O O O O O O Si Si O O O O O O Si Si O O O O O Si Si O O O O Si O Si O Si Hf O O Hf O O Hf Hf Hf O O Hf O O Hf O O O O O O Hf Hf O O Hf O O O O O O O O Hf O O Hf O O Hf Hf O O Hf O O O O O O Hf O Hf O O O Hf O O O Hf Hf Hf Hf O O O O O Hf Hf Dy O O Dy O O Dy O O Zr O O O O O O O O O O Zr O Dy O Zr O O Zr Dy Zr O Zr Dy", "tags": "111010101010111010011001010101100011111010010110000111001101001101000001211112221112221121212212111211121112221221221211222121111212212121212222111111111111111111111111111111111", "positions_angstrom": [[7.121, 4.243, 14.939], [3.755, 6.627, 9.785], [7.29, 4.202, 16.573], [4.388, 4.452, 5.937], [1.377, 6.315, 11.007], [7.135, 4.186, 5.87], [2.491, 3.554, 11.027], [8.097, 5.47, 6.245], [7.177, 2.351, 12.045], [2.338, 1.19, 5.681], [6.445, 1.52, 9.652], [5.652, 2.505, 7.314], [5.262, 7.191, 9.463], [6.692, 6.418, 9.819], [8.796, 7.39, 12.442], [0.326, 8.301, 8.306], [7.162, 7.612, 12.274], [5.387, 7.601, 7.914], [7.51, 8.94, 6.848], [7.513, 9.513, 10.427], [2.895, 8.238, 11.774], [2.685, 3.723, 7.649], [7.8, 0.941, 7.438], [0.962, 3.034, 10.72], [9.202, 10.196, 5.292], [6.633, 2.828, 10.607], [0.176, 9.542, 5.624], [0.155, 5.454, 11.615], [9.549, 5.746, 5.544], [3.785, 2.581, 10.812], [9.491, 8.777, 12.006], [5.148, 8.707, 5.653], [6.307, 1.23, 8.086], [0.181, 9.492, 7.238], [2.437, 7.391, 10.436], [5.148, 3.462, 10.811], [9.71, 8.794, 9.396], [2.057, 7.087, 14.007], [7.318, 5.164, 8.983], [5.132, 10.328, 5.909], [8.49, 3.747, 14.182], [1.743, 5.409, 5.709], [5.978, 4.854, 8.151], [10.393, 4.216, 10.587], [0.517, 6.892, 7.516], [3.517, 1.908, 9.353], [2.536, 8.5, 13.35], [0.481, 6.482, 5.942], [0.49, 7.967, 5.156], [2.345, 2.781, 5.224], [3.814, 0.568, 5.364], [1.534, 9.726, 13.498], [1.697, 8.272, 9.269], [0.59, 2.11, 11.974], [2.765, 4.144, 6.079], [6.256, 7.944, 6.584], [7.634, 3.917, 9.96], [5.906, 9.713, 12.722], [8.501, 5.274, 7.821], [5.268, 8.434, 10.497], [6.557, 0.323, 5.246], [7.849, 10.387, 6.177], [6.452, 8.916, 11.452], [9.294, 0.655, 11.149], [1.267, 0.123, 5.052], [0.932, 2.322, 9.273], [5.297, 0.058, 7.535], [2.272, 2.344, 8.394], [1.971, 1.234, 7.265], [5.749, 4.013, 6.76], [7.004, 6.656, 5.965], [9.111, 9.632, 10.669], [9.922, 2.273, 24.242], [1.819, 0.499, 20.945], [4.606, 0.764, 20.239], [0.623, 5.692, 20.58], [2.554, 0.332, 17.103], [3.524, 4.022, 24.669], [2.082, 7.52, 23.147], [4.672, 5.77, 24.235], [3.156, 4.106, 19.153], [10.069, 3.324, 16.74], [4.472, 5.868, 18.806], [9.92, 5.772, 24.251], [5.922, 5.771, 22.65], [5.964, 0.52, 24.617], [0.532, 2.269, 20.5], [9.979, 4.128, 20.087], [8.772, 7.523, 24.678], [5.43, 7.988, 16.392], [8.776, 0.529, 24.677], [9.846, 7.253, 20.401], [8.773, 4.021, 24.673], [4.671, 9.268, 24.241], [0.387, 9.244, 20.573], [0.672, 9.265, 22.666], [7.046, 0.487, 21.033], [3.984, 3.418, 15.706], [9.996, 1.801, 18.845], [0.715, 4.024, 24.616], [9.546, 9.302, 19.023], [1.874, 5.746, 18.931], [7.027, 4.075, 21.089], [3.2, 9.269, 22.853], [7.066, 7.556, 20.97], [1.77, 9.212, 19.146], [3.078, 7.545, 19.163], [8.451, 2.273, 22.854], [0.716, 0.522, 24.616], [7.337, 7.522, 23.144], [8.38, 7.134, 17.291], [3.524, 7.52, 24.668], [9.923, 9.272, 24.253], [5.818, 5.759, 20.514], [8.45, 9.274, 22.866], [3.196, 5.771, 22.852], [8.409, 0.502, 19.351], [0.678, 2.271, 22.66], [4.566, 7.634, 20.59], [9.79, 0.518, 20.918], [0.67, 5.775, 22.664], [3.203, 2.269, 22.859], [5.965, 4.027, 24.616], [5.949, 2.35, 20.606], [3.524, 0.518, 24.672], [5.634, 9.375, 20.444], [7.207, 2.219, 19.108], [2.074, 2.326, 19.105], [1.9, 4.038, 21.017], [7.338, 0.523, 23.149], [1.864, 7.468, 20.979], [8.449, 5.773, 22.863], [5.964, 7.517, 24.612], [8.252, 7.676, 19.222], [7.335, 4.024, 23.144], [2.908, 0.414, 19.113], [4.671, 2.27, 24.248], [9.878, 9.654, 15.916], [5.925, 2.277, 22.665], [8.422, 0.848, 17.263], [0.714, 7.523, 24.625], [5.925, 9.266, 22.659], [2.086, 4.02, 23.143], [2.087, 0.519, 23.145], [0.154, 1.142, 16.739], [4.606, 3.901, 20.464], [4.104, 3.205, 17.631], [6.076, 6.051, 17.069], [2.08, 4.099, 15.393], [5.827, 3.27, 14.622], [5.555, 1.249, 13.554], [5.677, 0.102, 15.648], [7.196, 5.784, 19.052], [0.003, 4.129, 14.977], [3.65, 1.734, 14.7], [2.78, 7.736, 17.029], [9.249, 6.238, 11.424], [4.278, 9.322, 18.639], [4.227, 5.457, 15.817], [3.856, 1.512, 12.015], [0.413, 4.795, 13.06], [0.284, 6.04, 15.95], [0.135, 1.987, 14.506], [6.693, 5.794, 14.712], [9.085, 1.885, 12.776], [9.295, 6.95, 13.88], [8.615, 3.682, 18.304], [7.956, 0.873, 14.033], [9.476, 7.728, 15.704], [7.013, 9.325, 19.0], [3.828, 8.862, 14.354], [7.713, 10.384, 15.716], [2.002, 1.257, 13.406], [2.328, 6.247, 15.748], [7.666, 8.52, 15.08], [4.071, 9.448, 16.414], [5.867, 7.778, 14.213]]}, "notes_on_the_results": {"known_limit": "Where our DFT code holds a lanthanide's 4f shell in the core, it uses pslibrary's PAW files with an added f projector. That projector was set by agreement with VASP, so a repeat in VASP isn't wholly independent. "}, "run_times": ["melt and quench of 2 cells with the learned potential PET-MAD, 64 runs (177 atoms): 2,281 to 5,021 s each on 4 vCPUs (AMD EPYC, Intel Xeon).", "r²SCAN relaxation in our DFT code, 128 runs (177 atoms): 111 to 1,542 s each on 16 vCPUs (AMD EPYC, Intel Xeon).", "HSE06 single point in our DFT code, 4 runs (177 atoms): 526 to 774 s each on 16 vCPUs (AMD EPYC)."]}